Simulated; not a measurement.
{"formula": "ZrNbAs", "space_group": "I4/mmm", "property": "relaxed structure and formation energy", "method": {"name": "r²SCAN", "program": "dft", "known_error": "On compounds other than oxides and halides in our tests, it missed measured formation enthalpies by 0.06 eV per atom and volumes by 1.6% on average. Its competing phases and elements may have used any of our builds. Put on one zero, their energies agreed within 0.13 meV per atom in nine of ten, but about one magnetic run in fifty ended in another state."}, "notes": ["A learned potential took the relaxation's first steps, and DFT finished it. No distortion of lower symmetry was looked for, except any that an order of spins or orbitals brings, so the crystal may be unstable against one.", "The hull is built from a list of measured and predicted phases of these elements, in the same method. Most of those were relaxed by a learned potential and then loosely by DFT, which in a few left the potential's cell as it was.", "In our tests the cohesive energies of 22 transition metals missed by 0.4 eV per atom on average, and a compound carries its elements' errors in proportion.", "The states at the Fermi level are averaged over about 0.1 eV.", "The formation energy is relative to ω-Zr (lower in r²SCAN than its usual form), bcc Nb and black As (not its usual form)."], "values": {"formation_energy_eV_per_atom": -0.954, "energy_above_hull_meV_per_atom": 36, "cohesive_energy_eV_per_atom": 5.95, "band_gap_eV": 0.0, "states_at_fermi_level_per_eV_per_atom": 0.49, "unenhanced_sommerfeld_coefficient_mJ_per_K2_per_mol_of_atoms": 1.16, "density_g_per_cm3": 7.78, "volume_Å3_per_atom": 18.43, "magnetic_order": "none", "dimensions_of_bonding": 3, "is_polar": false, "nearest_neighbours_Å": {"Nb–Nb": 2.76, "Zr–As": 2.77}, "neighbours": {"Zr": "5 As (1 at 2.77 and 4 at 2.81 Å), 4 Nb at 3.19 Å and 4 Zr at 3.55 Å", "Nb": "4 Nb at 2.76 Å, 4 As at 2.78 Å and 4 Zr at 3.19 Å", "As": "5 Zr (1 at 2.77 and 4 at 2.81 Å) and 4 Nb at 2.78 Å"}, "lowest_mixture_of_other_formulas": [{"formula": "Zr3As2", "space_group": "Pnma", "share_of_atoms": 0.556, "formation_energy_eV_per_atom": -1.201, "structure_is_from": "the Materials Project"}, {"formula": "Nb3As", "space_group": "P4_2/n", "share_of_atoms": 0.444, "formation_energy_eV_per_atom": -0.508, "structure_is_from": "the Materials Project"}], "energy_above_that_mixture_meV_per_atom": -61}, "structure": {"cell": {"a": 3.9, "c": 14.547}, "sites": [["Zr", "4e", 0, 0, 0.1733], ["Nb", "4c", 0, 0.5, 0], ["As", "4e", 0, 0, 0.3633]], "relaxed_in": "r²SCAN", "before_relaxation": {"source": "a calculated one from the Open Quantum Materials Database", "space_group": "I4/mmm", "cell": {"a": 3.921, "c": 14.558}, "sites": [["Zr", "4e", 0, 0, 0.1729], ["Nb", "4c", 0, 0.5, 0], ["As", "4e", 0, 0, 0.3635]]}}, "notes_on_the_results": {"notes": ["Through its 5 As, Zr shares edges with 8 Zr and 4 Nb, and corners with 4 Zr (Zr–As–Zr 158°) and 12 Nb. Through its 4 As, Nb shares edges with 4 Zr and 6 Nb, and corners with 12 Zr.", "The crystal lies 36 meV per atom above another structure of this formula, one built by analogy with a form of ZrNbP, in space group Pnma. That structure has a formation energy of −0.991 eV per atom and 18.3 Å³ per atom, and is listed with 12 atoms in its primitive cell. On its own mesh of k-points, that structure's gap is zero in r²SCAN.", "No lower state came from starting with parallel or opposed spins."]}, "run_times": {"relaxation_and_ground_state": ["The learned potential PET-MAD, first guess at the structure, which DFT may not use (6 atoms): 13 s on 4 vCPUs (AMD EPYC).", "r²SCAN single point, 11 runs: from 7 s (6 atoms, 392 k-points, light settings) to 29 s (12 atoms, 196 k-points, spin-polarised, light settings) on 4 vCPUs (Intel Xeon), summing to 2.7 min.", "r²SCAN single point, 2 runs (12 atoms, spin-polarised, light settings): 14 s (200 k-points) and 54 s (288 k-points) on 16 vCPUs (Intel Xeon).", "r²SCAN relaxation (6 atoms, 400 k-points, 6 steps): 17 s on 4 vCPUs (Intel Xeon).", "r²SCAN single point with band energies (6 atoms, 400 k-points, bands at 184 k-points): 22 s on 4 vCPUs (Intel Xeon).", "Together these used 32 vCPU-minutes."]}}